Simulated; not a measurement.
{"formula": "SrLaMg4", "space_group": "F-43m", "property": "optical response and colour of a metal", "method": {"name": "r²SCAN", "program": "dft", "known_error": "In our tests on 21 metals, its reflectance near 633 nm missed the measured one by 4 percentage points in the median, but by 19 to 28 in copper, TiN and AuAl₂, and in an earlier test by 38 in VN."}, "notes": ["The spectrum is that of independent particles, without local fields or spin–orbit coupling. The free electrons' damping isn't calculated, but taken as 0.1 eV. The transitions between bands are smeared by 0.1 eV, and their lifetimes, which would smooth peaks and dips, are left out.", "A reflectance is a flat surface's at normal incidence, and the colour is that of its mirror reflection in daylight. They and ε are means over polarisations. The film is free-standing and has that mean ε, and the sunlight is AM1.5G. The sphere is far smaller than the wavelength, and a value for a range is a mean over photon energy. The dip is the lowest clear local minimum from 390 to 750 nm, and its place is only rough.", "r²SCAN misplaces the f levels of La, so the transitions from or to them are unreliable.", "The lowest plasmon is taken as the first energy at which ε₁ rises through zero with an ε₂ under 2, or under 5 if that zero is sharp. The strongest peak of energy loss can lie far higher. Over 8 eV ε₁ often grazes zero, so the plasmon can be many eV wide, and another zero could have counted. Its energy hasn't been tested against measurement."], "values": {"unscreened_plasma_energy_of_free_electrons_eV": 3.01, "lowest_plasmon_eV": 10.0, "interband_onset_eV": null, "reflectance_percent": {"450 nm": 44, "550 nm": 66, "633 nm": 76, "650 nm": 75}, "permittivity_at_633_nm": {"ε1": -13, "ε2": 9.4}, "dip_in_reflectance": {"wavelength_nm": 440, "reflectance_percent": 43}, "interband_ε2": {"0.5 eV": 93, "0.75 eV": 98, "1 eV": 49, "1.25 eV": 27, "1.5 eV": 18, "2 eV": 8.4, "3 eV": 9.6, "5 eV": 3.5}, "plasmonic_quality_−ε1/ε2_at_633_nm": 1.4, "colour_CIELAB": {"L*": 85, "a*": 3, "b*": 18, "C*": 18}, "sunlight_absorbed_by_an_opaque_piece_percent": 30, "daylight_through_a_10_nm_film_percent": 46, "absorption_of_a_small_sphere_in_water_um2_per_um3": {"400 to 700 nm": 29, "700 to 1350 nm": 3.9}, "mean_interband_ε2_from_800_to_2500_nm": 55}, "structure": {"cell": {"a": 8.936}, "sites": [["Sr", "4a", 0, 0, 0], ["La", "4c", 0.25, 0.25, 0.25], ["Mg", "16e", 0.6236, 0.6236, 0.6236]], "relaxed_in": "r²SCAN", "starting_structure": "a calculated one from the Alexandria database"}, "ground_state": {"method": "r²SCAN", "program": "dft", "energy_above_hull_meV_per_atom": 17, "magnetic_order": "none"}, "notes_on_the_results": {"notes": ["The mean ε₁ first rises through zero at 0.34 eV, but with an ε₂ of 116 that is too damped to count as a plasmon. The lowest zero that is sharp, or has little loss, is the plasmon at 10.00 eV.", "Up to 8 eV, the mean ε₂ of the transitions between bands has a local peak of 9.6 at 3.1 eV. It is already over 1 at 0.3 eV, the lowest energy that is looked at, so no onset is given. A clear window, in which it stays under 1 just above the plasmon, is looked for only where the plasmon lies under 5 eV.", "Between 0.5 and 5 eV, a small sphere of it in water absorbs with its most prominent peak at 2.68 eV, where its cross-section for each volume is 47 μm² per μm³ and ε is −3.3 + 6.2i. By 5 eV that cross-section has risen further, to 153. The sphere's plasmon needs ε₁ near −3.5 and a small ε₂."]}, "run_times": {"this_property": ["r²SCAN single point with independent-particle optics (6 atoms, 7×7×7 k-mesh, 100 bands, k·p interpolation between the k-points): 39 s on 4 vCPUs (AMD EPYC)."]}}